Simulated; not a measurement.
{"formula": "AlN", "space_group": "R3m", "property": "Raman spectrum", "method": {"name": "harmonic modes at Γ, from force constants, Born charges and Raman tensors by perturbation theory in r²SCAN, with Placzek's formula for a powder's areas at 532 nm and 300 K, off resonance", "program": "The DFT code for the Raman tensors for the vibrations, the Born charges and the permittivity for the crystal's structure, with our own scripts for the modes, their symmetries and their areas", "known_error": "In our tests on 40 insulators, half of 110 measured Raman lines were met within 1.4%, and nine in ten within 7%; the line of largest area was the one that is measured strongest in 8 of 10 crystals (whose spectra we took from memory), and no efficiency was set against a measured one."}, "notes": ["Strongest means of largest area. Widths aren't calculated, and a narrow line may stand taller.", "Only a few kinds of bond are examined in naming a mode's motion, so it may also stretch others.", "Stability away from Γ wasn't calculated.", "The remaining notes are on the crystal's structure and ground state.", "The gap in r²SCAN is typically 20 to 30% too narrow, by our tests."], "caution": "Some of these results are doubtful; see the notes after them.", "values": {"lines_allowed_by_symmetry": 18, "strongest_line_cm-1": 662, "strongest_line_percent_of_area": 24, "strongest_line_efficiency_1e-9_per_cm_per_sr": 19, "total_efficiency_1e-9_per_cm_per_sr": 78, "lines": [{"frequency_cm-1": 144, "symmetry": "E", "area_percent_of_strongest": 33, "kinetic_energy_and_motion": "Al 68%, N 32%"}, {"frequency_cm-1": 148, "symmetry": "E", "area_percent_of_strongest": 17, "kinetic_energy_and_motion": "Al 67%, N 33%"}, {"frequency_cm-1": 230, "symmetry": "E", "area_percent_of_strongest": 2, "kinetic_energy_and_motion": "Al 70%, N 30%"}, {"frequency_cm-1": 232, "symmetry": "E", "area_percent_of_strongest": 11, "kinetic_energy_and_motion": "Al 71%, N 29%"}, {"frequency_cm-1": 298, "symmetry": "A1", "area_percent_of_strongest": "<1", "kinetic_energy_and_motion": "Al 68%, N 32%"}, {"frequency_cm-1": 303, "symmetry": "A1", "area_percent_of_strongest": "<1", "kinetic_energy_and_motion": "Al 68%, N 32%"}, {"frequency_cm-1": 528, "symmetry": "A1", "area_percent_of_strongest": 9, "kinetic_energy_and_motion": "Al 84%, N 16%"}, {"frequency_cm-1": 532, "symmetry": "A1", "area_percent_of_strongest": "<1", "kinetic_energy_and_motion": "Al 85%, N 15%"}, {"frequency_cm-1": 650, "symmetry": "A1", "area_percent_of_strongest": 94, "kinetic_energy_and_motion": "N 65%, Al 35%; stretches Al–N"}, {"frequency_cm-1": 656, "symmetry": "E", "area_percent_of_strongest": 13, "kinetic_energy_and_motion": "N 70%, Al 30%; stretches Al–N"}, {"frequency_cm-1": 657, "symmetry": "E", "area_percent_of_strongest": 25, "kinetic_energy_and_motion": "N 70%, Al 30%; stretches Al–N"}, {"frequency_cm-1": 662, "symmetry": "E", "area_percent_of_strongest": 100, "kinetic_energy_and_motion": "N 68%, Al 32%; stretches Al–N"}, {"frequency_cm-1": 667, "symmetry": "E", "area_percent_of_strongest": 35, "kinetic_energy_and_motion": "N 68%, Al 32%; stretches Al–N"}, {"frequency_cm-1": 669, "symmetry": "E", "area_percent_of_strongest": 66, "kinetic_energy_and_motion": "N 66%, Al 34%; stretches Al–N"}, {"frequency_cm-1": 772, "symmetry": "A1", "area_percent_of_strongest": "<1", "kinetic_energy_and_motion": "N 84%, Al 16%; stretches Al–N"}, {"frequency_cm-1": 775, "symmetry": "A1", "area_percent_of_strongest": 2, "kinetic_energy_and_motion": "N 85%, Al 15%; stretches Al–N"}, {"frequency_cm-1": 866, "symmetry": "A1", "area_percent_of_strongest": "<1", "kinetic_energy_and_motion": "N 68%, Al 32%; stretches Al–N"}, {"frequency_cm-1": 873, "symmetry": "A1", "area_percent_of_strongest": "<1", "kinetic_energy_and_motion": "N 68%, Al 32%; stretches Al–N"}], "optical_modes_by_where_symmetry_allows_them": {"Raman and infrared": "9A1 + 9E"}, "mean_electronic_permittivity": 4.25}, "measured": ["Measured on AlN (P63mc): electronic permittivity 4.6."], "structure": {"cell": {"a": 3.096, "c": 37.681}, "sites": [["Al", "3a", 0, 0, 0], ["Al", "3a", 0, 0, 0.1332], ["Al", "3a", 0, 0, 0.2664], ["Al", "3a", 0, 0, 0.5329], ["Al", "3a", 0, 0, 0.733], ["N", "3a", 0, 0, 0.0828], ["N", "3a", 0, 0, 0.216], ["N", "3a", 0, 0, 0.4828], ["N", "3a", 0, 0, 0.6829], ["N", "3a", 0, 0, 0.9496]], "relaxed_in": "r²SCAN", "starting_structure": "a calculated one from the Open Quantum Materials Database"}, "ground_state": {"method": "r²SCAN", "program": "dft", "energy_above_hull_meV_per_atom": 16, "magnetic_order": "none"}, "notes_on_the_results": {"notes": ["The line at 650 cm⁻¹ is 94% as strong as the strongest, so a small error could make them change places.", "For the three strongest lines, the sites with at least 15% of the kinetic energy are: N5 (34%), Al3 (18%) and N2 (17%) in the E line at 662 cm⁻¹; N5 (17%) in the A1 line at 650 cm⁻¹; N4 (21%) and N3 (20%) in the E line at 669 cm⁻¹. An element's sites are numbered in the structure's order.", "Polar modes are given at their transverse frequencies, with only the Raman area that is scattered within about 15 cm⁻¹ of those. Their longitudinal and oblique waves scatter at other frequencies, up to 915 cm⁻¹, and are left out of the lines, the total and the shares.", "The structure was relaxed with older ones. The vibrations, the Born charges and the permittivity have the older ones too.", "The remaining notes are on the crystal's structure and ground state.", "The crystal lies 16 meV per atom above another structure of this formula, a measured one (COD 9008860) in space group P6_3mc."]}, "run_times": {"this_property": ["r²SCAN DFPT Γ-point phonons, permittivity and Born charges with their ground state (10 atoms, 121 k-points, further k-points of its own for the field's response): 12 s on 16 vCPUs (AMD EPYC).", "r²SCAN DFPT Raman tensors and χ⁽²⁾ with their ground state (10 atoms, 25 k-points, further k-points of its own for the field's response): 57 s on 16 vCPUs (Intel Xeon).", "Together these used 18 vCPU-minutes."]}}